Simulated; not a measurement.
{"formula": "SrCa2MgAg4", "space_group": "R-3m", "property": "Bader charges", "method": {"name": "r²SCAN, with Bader's analysis of the density", "program": "our DFT code", "known_error": "In our tests on over 100 crystals, our DFT code's and VASP's mean charges of an element differed by 0.01 e in the median, and by about 0.3 e at most, in perchlorates, where our DFT code's match a calculation with all the electrons."}, "notes": ["Sites are numbered by element in the order of the structure's list, and are given only where an element's atoms differ by 0.05 e or more.", "A Bader charge is not an oxidation state: in a salt it's usually smaller, and in an alloy it also counts how the atoms share the space.", "Our own script averages the atoms' charges, and gives any maximum of the density on a bond between two like atoms of a non-metal or metalloid to those atoms.", "Electrons between the atoms, as in an electride, count as an atom's unless the density has a maximum there."], "structure": {"cell": {"a": 5.141, "c": 26.159}, "sites": [["Sr", "3a", 0, 0, 0], ["Ca", "6c", 0, 0, 0.2414], ["Mg", "3b", 0, 0, 0.5], ["Ag", "6c", 0, 0, 0.1265], ["Ag", "6c", 0, 0, 0.3934]], "relaxed_in": "r²SCAN", "starting_structure": "a calculated one from the Alexandria database"}, "values": {"mean_charges_e": {"Sr": 1.31, "Ca": 1.34, "Mg": 1.38, "Ag": -1.34}, "charges_of_unlike_sites_e": {"Ag1": -1.29, "Ag2": -1.4}, "mean_basin_volumes_Å3": {"Sr": 21.0, "Ca": 14.9, "Mg": 8.7, "Ag": 35.0}}, "ground_state": {"method": "r²SCAN", "program": "our DFT code", "energy_above_hull_meV_per_atom": 69, "magnetic_order": "none"}, "run_times": {"this_property": ["Our DFT code, r²SCAN single point with Bader charges (8 atoms, 500 k-points): 30 s on 4 vCPUs (Intel Xeon)."]}}